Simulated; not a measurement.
{"formula": "Pr3Ni13B2", "space_group": "P6/mmm", "property": "Bader charges", "method": {"name": "r²SCAN, with Bader's analysis of the density", "program": "our DFT code", "known_error": "In our tests on ten compounds of lanthanides with 4f in the core, our DFT code's charge on the lanthanide was 0.03 to 0.08 e higher than VASP's, and no other element's differed by more."}, "notes": ["Sites are numbered by element in the order of the structure's list, and are given only where an element's atoms differ by 0.05 e or more.", "A Bader charge is not an oxidation state: in a salt it's usually smaller, and in an alloy it also counts how the atoms share the space.", "Our own script averages the atoms' charges, and gives any maximum of the density on a bond between two like atoms of a non-metal or metalloid to those atoms.", "Electrons between the atoms, as in an electride, count as an atom's unless the density has a maximum there.", "The remaining notes are on the crystal's structure and ground state.", "Pr is calculated as trivalent, with its 4f electrons held in the core, so their moment and levels are left out. Its PAW file is pslibrary's, regenerated with an added f projector that was set by agreement with VASP."], "caution": "The crystal's structure or ground state is in some doubt; see the notes after the results.", "structure": {"cell": {"a": 5.02, "c": 10.836}, "sites": [["Pr", "1a", 0, 0, 0], ["Pr", "2e", 0, 0, 0.3276], ["Ni", "3g", 0.5, 0, 0.5], ["Ni", "4h", "1/3", "2/3", 0.3196], ["Ni", "6i", 0.5, 0, 0.1326], ["B", "2c", "1/3", "2/3", 0]], "relaxed_in": "r²SCAN", "starting_structure": "a calculated one from the Materials Project"}, "values": {"mean_charges_e": {"Pr": 1.5, "Ni": -0.29, "B": -0.36}, "charges_of_unlike_sites_e": {"Ni1": -0.32, "Ni2": -0.31, "Ni3": -0.26}, "mean_basin_volumes_Å3": {"Pr": 18.0, "Ni": 12.8, "B": 7.9}}, "ground_state": {"method": "r²SCAN", "program": "our DFT code", "energy_above_hull_meV_per_atom": 3, "magnetic_order_without_4f_moments": "antiferromagnetic", "kind_of_order_is_decided_in_this_method": false}, "notes_on_the_results": {"notes": ["The remaining notes are on the crystal's structure and ground state.", "The magnetic order is undecided, since the lowest states are too close to rank with confidence. DFT often gives a metal weak moments, outside its 4f shells, that the real one lacks, so this one's may not be real. In the real crystal, ordered 4f spins can induce such weak moments, and set their order."]}, "run_times": {"this_property": ["Our DFT code, r²SCAN single point with Bader charges (36 atoms, 300 k-points, spin-polarised): 1.7 min on 16 vCPUs (AMD EPYC)."]}}